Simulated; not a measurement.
{"film": "amorphous In–Ga oxide (In:Ga = 1:5)", "defect": "one H in an oxygen vacancy", "method": "Plane-wave PAW DFT in VASP 6.6.1, with the potentials In_d, Ga_d_GW, Zn, O and H, at 450 eV, in a periodic amorphous cell of about 72 metal atoms, made self-consistent at the one k-point (¼, ¼, ¼). Each run begins with a rough one in PBEsol, which in a charged cell gives a BRMIX warning, as it starts from neutral atoms. Every run is a single point at a structure that r²SCAN relaxed in our DFT code, in a cell that a learned potential had quenched. A defect's structure is a minimum from a search about one site. It needn't be the lowest there, nor its charge the stable one. The cell has one defect for about 100 O, and a uniform background cancels any charge. Its O are matched to the perfect film's by the least movement, which also names any vacant site, and a distance from the defect is from the nearest of that site and its H. r²SCAN and LAK are meta-GGAs, and HSE06 is a screened hybrid. A shift is a core electron's binding energy, as XPS sees it, less its element's mean in the perfect cell. An initial-state shift has no hole, and is that of the depth of r²SCAN's 1s level, for the metals too. A shift with the hole comes from the cost in total energy of taking an electron from one atom's O 1s, In 3d, Ga 2p or Zn 2p shell and out of the cell, while the valence electrons relax, without spin, and the atoms and the other core electrons are held. That cost less the 1s level's depth is set against its mean over eight O, or two atoms of that metal, drawn at random from the perfect cell, and the difference is added to the initial-state shift. A defect's cell is aligned with the perfect one on the levels of the half of the atoms that lie furthest from the defect. The atoms described are any hydroxyl's O, the nearest metal to any H on metal and, where electrons are trapped, the nearby metal or pair of metals whose spheres gain most s electrons in r²SCAN. Beside an H, those must also match the metals that hold the electrons in our DFT code. If that leaves no O or no metal, the most changed one is added, which is that within 4 Å whose 1s level the defect moves most, up or down. In, Ga and Zn count as bonded to O within 2.65, 2.35 and 2.5 Å, and to H within 2.45, 2.2 and 2.25, and H to O within 1.3.", "film's_making": "The film is modelled by 8 cubic, periodic and stoichiometric cells of 180 atoms, with no surface and no hydrogen of their own. A learned potential cooled each from a melt, at 10 K/ps from 1,900 to 700 K, at no pressure. r²SCAN relaxed the cells to zero pressure, though a cube keeps a shear stress of about 1 GPa, and aged them: it put a vacancy (neutral, and +2) or a proton at each O, or a hydride beside each metal atom, relaxed, undid that and relaxed again, and kept any form that was over 0.04 eV lower with no O–O or metal–metal bond. A wider search can still find lower ones. A sputtered or ALD film isn't made so, and its structure may differ.", "known_errors": "An initial-state shift can have the wrong sign beside a defect: in our first 450 or so defects, r²SCAN's hole added 0.4 to 1.0 eV at a hydroxyl, and took 0.3 to 1.0 eV from a metal with trapped electrons, 0.2 ± 0.1 from a hydride's metal and 0.1 ± 0.2 from an O beside a vacancy. Beside a charged defect that was alone, with no free carriers, the shifts would be roughly 0.2 eV higher for each positive charge and lower for each negative one, which can be 100% of them, and that isn't added. The few drawn atoms leave the zero of the shifts with a hole unsure by about 0.04 eV, or 8% of a shift of 0.5 eV. In five defects' cells, a cutoff of 600 eV or four k-points moved r²SCAN's shifts by at most 0.01 eV, or 2% of their mean size. Between gases, such shifts were within about 5% of those of PySCF with all electrons, though each metal had only two or three gases. No larger cell was tried, and no second code has repeated a film.", "lab_check": "Against hydroxyls' measured O 1s shifts in eight crystalline hydroxides and oxyhydroxides, r²SCAN's were 14% (0.16 eV) off on average, mostly too small, which passes our bar of 25%. LAK's and HSE06's were 12% off. In amorphous InGaZnO₄, ZnGa₂O₄ and ZnAl₂O₄, seven separations of O 1s from a metal's line, less the same in that metal's own oxide, were 92% (0.23 eV) off in r²SCAN, which misses that bar, though the sources themselves scatter by 0.1 to 0.3 eV. The shifts of metal–metal bonds in GaSe and InSe had the right sign and were 33% too small, but are too few for a test. No shift at a vacancy or a hydride was checked.", "series": "XPS shifts: single H atoms in oxygen vacancies in amorphous In–Ga oxide (In:Ga = 1:5)", "cell": {"name": "cell 3, site 161", "atoms_with_no_defect": "In12 Ga60 O108", "side_Å": 13.06, "film's_density_g/cm³": 5.5}, "charge": "−1", "hydrogen_is": "H on metal", "metals_about_the_vacant_site_in_the_perfect_film": "Ga3", "atoms_within_4_Å_of_the_defect_or_described_below,_by_their_numbers_in_this_cell,_xyz_in_Å": "the vacant site: 1.07 -0.79 -0.15; H 179: 0.00 0.00 0.00; Ga 18: 0.53 0.43 1.37; Ga 46: 2.70 -1.44 -0.14; Ga 70: 0.72 -1.70 -1.65; O 122: -2.33 -0.56 0.88; O 106: 1.08 2.17 0.98; Ga 56: 0.79 2.38 -0.82; O 80: 2.15 0.05 2.21; O 83: 3.57 0.39 -0.39; O 157: -0.29 -0.48 -2.72; O 91: -1.05 -2.36 -1.11; O 89: -1.01 2.47 -0.99; O 132: 1.17 -3.50 -1.12; O 78: -0.46 -0.06 2.86; Ga 19: -2.46 -1.26 -0.94; O 112: -0.29 -2.68 1.67; O 81: 1.72 1.44 -2.14; O 129: 2.80 -2.56 1.69; O 109: 2.24 -1.62 -3.12; Ga 60: -1.62 -1.58 2.40; Ga 42: -2.68 1.89 -1.27; O 168: 4.17 -2.36 -1.03; O 98: -3.11 0.18 -1.90; Ga 31: 1.27 -3.25 2.58; In 7: -0.55 -4.10 -0.01; Ga 64: 0.64 0.94 -3.56; Ga 24: 3.59 1.36 -1.95; In 11: 3.92 1.05 1.53; Ga 26: -3.40 0.76 1.62", "about_this_form": ["A wider search in r²SCAN has since found a lower form at this site and charge.", "Its H is bonded as at charge +1, and metals nearby trap the two further electrons. Except in Ga-rich films with no In, such forms nearly always lie over their site's form at +1 in HSE06, even with the Fermi level at the conduction edge."], "atoms": [{"line": "O 1s of atom 129", "is": "the most changed O within 4 Å", "neighbours_(and_how_many_O_each_metal_has)": "Ga at 1.87 Å (4 O), Ga at 1.90 Å (5 O), Ga at 2.15 Å (3 O)", "from_the_defect_Å": 3.08, "in_the_perfect_film": "Ga at 1.90 Å (4 O), Ga at 1.93 Å (5 O), Ga at 1.95 Å (4 O)", "moved_from_there_Å": 0.07, "initial-state_shift_in_r²SCAN_eV": 0.17, "of_which_the_change_from_the_perfect_film_eV": -0.43, "shift_with_the_hole_eV": {"r²SCAN": -0.13, "LAK": -0.12, "HSE06": -0.15}}, {"line": "Ga 2p of atom 18", "is": "the nearest metal to an H on metal", "neighbours": "O at 1.86, 1.86 and 1.87 Å; H at 1.53 Å; nearest metal Ga at 2.94 Å", "from_the_defect_Å": 1.53, "in_the_perfect_film": "O at 1.83, 1.84, 1.85 and 1.86 Å; nearest metal Ga at 3.00 Å", "moved_from_there_Å": 0.25, "initial-state_shift_in_r²SCAN_eV": -0.34, "of_which_the_change_from_the_perfect_film_eV": -0.24, "shift_with_the_hole_eV": {"r²SCAN": -0.49, "LAK": -0.54, "HSE06": -0.55}}, {"line": "Ga 2p of atom 46", "is": "a metal with a share of the trapped electrons", "neighbours": "O at 1.95, 2.04 and 2.15 Å; nearest metal Ga at 2.50 Å", "from_the_defect_Å": 1.75, "in_the_perfect_film": "O at 1.87, 1.88, 1.95 and 1.99 Å; nearest metal Ga at 2.97 Å", "moved_from_there_Å": 0.25, "s_electrons_gained_in_r²SCAN": 0.23, "initial-state_shift_in_r²SCAN_eV": -0.02, "of_which_the_change_from_the_perfect_film_eV": -0.71, "shift_with_the_hole_eV": {"r²SCAN": -0.49, "LAK": -0.48, "HSE06": -0.54}}, {"line": "Ga 2p of atom 70", "is": "a metal with a share of the trapped electrons", "neighbours": "O at 1.92, 1.93, 1.97 and 2.11 Å; nearest metal Ga at 2.50 Å", "from_the_defect_Å": 1.78, "in_the_perfect_film": "O at 1.88, 1.92, 1.93, 1.95 and 2.05 Å; nearest metal Ga at 2.97 Å", "moved_from_there_Å": 0.26, "s_electrons_gained_in_r²SCAN": 0.07, "initial-state_shift_in_r²SCAN_eV": -0.35, "of_which_the_change_from_the_perfect_film_eV": -0.02, "shift_with_the_hole_eV": {"r²SCAN": -0.85, "LAK": -0.89, "HSE06": -0.9}}], "other_atoms_within_4_Å": {"columns": "the atom (and its neighbours), its distance from the defect in Å, its initial-state shift in r²SCAN, and the change in that from the perfect film, in eV", "rows": ["O 122 (Ga3) 2.56 0.10 -0.11", "O 106 (Ga3) 2.62 -0.37 -0.17", "Ga 56 (4 O) 2.64 -0.35 0.12", "O 80 (InGa2) 2.73 -0.16 0.02", "O 83 (InGa2) 2.77 -0.39 -0.12", "O 157 (Ga3) 2.78 -0.67 -0.05", "O 91 (InGa2) 2.81 -0.62 -0.24", "O 89 (Ga2) 2.85 -0.71 0.08", "O 132 (In2Ga) 2.88 -0.74 -0.39", "O 78 (InGa2) 2.89 -0.18 -0.19", "Ga 19 (4 O) 2.92 -0.15 -0.11", "O 112 (InGa2) 2.95 -0.18 -0.10", "O 81 (Ga3) 3.05 0.40 0.06", "O 109 (Ga3) 3.29 -0.21 -0.29", "Ga 60 (5 O) 3.30 0.15 -0.04", "Ga 42 (4 O) 3.52 -0.05 0.10", "O 168 (Ga3) 3.58 0.24 -0.38", "O 98 (Ga3) 3.65 0.24 0.06", "Ga 31 (5 O) 3.68 0.26 -0.15", "In 7 (5 O) 3.68 0.07 -0.16", "Ga 64 (5 O) 3.73 -0.12 -0.02", "Ga 24 (4 O) 3.77 0.30 -0.03", "In 11 (6 O) 3.79 -0.41 -0.02", "Ga 26 (4 O) 3.84 0.11 -0.05"]}, "initial-state_shifts_in_r²SCAN_of_the_cell's_107_O": {"mean_change_from_the_perfect_film_of_the_15_within_4_Å_eV": -0.15, "greatest_eV": {"here": 0.94, "at_the_same_sites_in_the_perfect_film": 0.94}, "number_over_+0.8_eV": {"here": 1, "at_the_same_sites_in_the_perfect_film": 2}}, "rough_addition_to_the_shifts_beside_the_defect_if_it_were_alone,_with_no_background_or_free_carriers,_as_a_point_charge_in_the_film's_calculated_static_permittivity_eV": -0.22, "mean_seconds_for_one_hole_on_16_vCPUs,_with_the_last_two_starting_from_r²SCAN's_orbitals": {"the start in PBEsol": 348, "r²SCAN": 597, "LAK": 764, "HSE06": 3616}, "run_times": ["r²SCAN ground state, with core levels and field gradients, in VASP, 2 runs (180 atoms): 641 to 642 s each on 16 vCPUs (AMD EPYC, Intel Xeon).", "single points with a core hole in r²SCAN, then LAK, then HSE06, in VASP, 4 runs (180 atoms): 3,516 to 9,375 s each on 16 vCPUs (AMD EPYC, Intel Xeon).", "LAK ground state, with core levels and field gradients, in VASP (180 atoms): 1,075 s on 16 vCPUs (AMD EPYC).", "HSE06 ground state, with core levels and field gradients, in VASP (180 atoms): 2,228 s on 16 vCPUs (Intel Xeon)."]}